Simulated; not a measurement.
{"formula": "RbB5O6(OH)4·2H2O", "space_group": "Aea2", "property": "one free layer's structure and bands, and the energy to peel it off the crystal", "method": {"name": "r²SCAN+rVV10, with HSE06 for the gap that is marked so", "program": "dft", "known_error": "In our tests its exfoliation energies lay within the wide scatter of measurements for three crystals and 35% under the one measurement for a fourth, the gaps of 11 monolayers were on average a fifth narrower than tunnelling spectra give on a substrate (which itself narrows them), and the ionisation energies of three dichalcogenides were within 0.15 eV of the usual values on a substrate, so that with the narrow gaps their affinities came out 0.4 to 0.6 eV too large, while wide-gap BN's ionisation energy was 1.5 eV too small. Those tests were all without HSE06."}, "notes": ["The layers touch through hydrogen atoms and may be held by hydrogen bonds, which hold none of the crystals in our tests.", "The layer's values leave out spin–orbit coupling.", "The shortest contact between the crystal's layers is H–O.", "The layer was relaxed with about 14 Å of vacuum between its images, keeping its symmetry, and wasn't tested for distortions or unstable vibrations. Its cell is converged to about 0.3% by its stress, with any steps made between relaxations in fixed cells.", "The space group and the ground state are the bulk crystal's, as are the sizes of the errors in the later notes, though their warnings about the method hold for the layer too.", "The remaining notes are on the crystal's structure and ground state.", "The gap in r²SCAN+rVV10 is typically 20 to 30% too narrow, by our tests."], "caution": "Some of these results are doubtful; see the notes after them.", "values": {"exfoliation_energy_meV_per_Å2": 30.3, "exfoliation_energy_meV_per_atom": 59, "exfoliation_energy_without_relaxing_the_layer_meV_per_Å2": 38.2, "layer_band_gap_eV": 5.96, "layer_gap_is_direct": true, "layer_valence_top_at": "Γ", "layer_conduction_bottom_at": "Γ", "layer_band_gap_hse06_eV": 6.76, "layer_ionisation_energy_eV": 6.93, "layer_electron_affinity_eV": 0.97, "layer_magnetic_order": "none", "layer_thickness_between_outermost_nuclei_Å": 5.68, "layer_strain_when_freed_percent": {"least": -1.4, "greatest": 0.4}, "layer_spacing_in_the_crystal_Å": 5.45, "shortest_contact_between_layers_Å": 1.68}, "structure": {"free_layer": {"layer_group_in_its_standard_setting": "pb2n", "cell": {"a": 8.961, "b": 11.26, "gamma": 90.0}, "columns": ["element", "x", "y", "height_Å"], "atoms": [["Rb", 0.0589, 0.0, 0.0], ["Rb", 0.5589, 0.5, 0.0], ["H", 0.2873, 0.4906, -2.842], ["H", 0.7873, 0.0094, -2.842], ["H", 0.2256, 0.7329, -1.789], ["H", 0.7256, 0.7671, -1.789], ["H", 0.2642, 0.3276, -1.702], ["H", 0.7642, 0.1724, -1.702], ["H", 0.2048, 0.5188, -1.507], ["H", 0.7048, 0.9812, -1.507], ["H", 0.2048, 0.4812, 1.507], ["H", 0.7048, 0.0188, 1.507], ["H", 0.2642, 0.6724, 1.702], ["H", 0.7642, 0.8276, 1.702], ["H", 0.2256, 0.2671, 1.789], ["H", 0.7256, 0.2329, 1.789], ["H", 0.2873, 0.5094, 2.842], ["H", 0.7873, 0.9906, 2.842], ["B", 0.353, 0.1868, -0.905], ["B", 0.853, 0.3132, -0.905], ["B", 0.0494, 0.7005, -0.691], ["B", 0.5494, 0.7995, -0.691], ["B", 0.4593, 0.0, 0.0], ["B", 0.9593, 0.5, 0.0], ["B", 0.0494, 0.2995, 0.691], ["B", 0.5494, 0.2005, 0.691], ["B", 0.353, 0.8132, 0.905], ["B", 0.853, 0.6868, 0.905], ["O", 0.2972, 0.484, -1.888], ["O", 0.7972, 0.016, -1.888], ["O", 0.2519, 0.2413, -1.706], ["O", 0.7519, 0.2587, -1.706], ["O", 0.1434, 0.7746, -1.388], ["O", 0.6434, 0.7254, -1.388], ["O", 0.3659, 0.0672, -0.913], ["O", 0.8659, 0.4328, -0.913], ["O", 0.06, 0.5807, -0.761], ["O", 0.56, 0.9193, -0.761], ["O", 0.4415, 0.2562, -0.056], ["O", 0.9415, 0.2438, -0.056], ["O", 0.4415, 0.7438, 0.056], ["O", 0.9415, 0.7562, 0.056], ["O", 0.06, 0.4193, 0.761], ["O", 0.56, 0.0807, 0.761], ["O", 0.3659, 0.9328, 0.913], ["O", 0.8659, 0.5672, 0.913], ["O", 0.1434, 0.2254, 1.388], ["O", 0.6434, 0.2746, 1.388], ["O", 0.2519, 0.7587, 1.706], ["O", 0.7519, 0.7413, 1.706], ["O", 0.2972, 0.516, 1.888], ["O", 0.7972, 0.984, 1.888]], "relaxed_in": "r²SCAN+rVV10"}, "bulk_crystal": {"cell": {"a": 11.217, "b": 10.896, "c": 9.091}, "sites": [["Rb", "4a", 0, 0, -0.0015], ["H", "8b", -0.0052, 0.2405, 0.2633], ["H", "8b", 0.016, 0.1454, 0.6573], ["H", "8b", 0.1689, 0.3282, 0.2289], ["H", "8b", 0.2566, 0.1843, 0.1458], ["B", "4a", 0, 0, 0.4051], ["B", "8b", 0.1866, 0.4048, 0.8112], ["B", "8b", 0.2014, 0.0543, 0.5013], ["O", "8b", 0.0233, 0.3241, 0.2464], ["O", "8b", 0.0657, 0.4134, 0.8104], ["O", "8b", 0.0813, 0.0707, 0.5002], ["O", "8b", 0.223, 0.1139, 0.0933], ["O", "8b", 0.2425, 0.3262, 0.7174], ["O", "8b", 0.2445, 0.4727, 0.4062]], "relaxed_in": "r²SCAN+rVV10", "starting_structure": "a measured one from the Crystallography Open Database"}}, "ground_state": {"method": "r²SCAN+rVV10", "program": "dft", "energy_above_hull_meV_per_atom": 6, "magnetic_order": "none"}, "notes_on_the_results": {"notes": ["In the search for a better stacking of the layers, at least one stacking formed or broke a bond as its atoms relaxed, and is counted as it was before that.", "Where the edges lie is less sure than the gap, since other valleys may come close.", "In HSE06, by the DFT code, at the same positions and without spin–orbit coupling, the layer's gap is 6.76 eV, direct or nearly so. The crystal's gap in HSE06 is 7.50 eV.", "The lowest empty level lies so near the vacuum's that it may be a diffuse state, which spreads out from the layer's faces. Its depth, and so the gap and the affinity, can depend much on the functional."]}, "run_times": {"this_property": ["r²SCAN+rVV10 single point, 16 runs (52 atoms): from 14 s to 22 s (both of those: 30 k-points) on 16 vCPUs (AMD EPYC), summing to 4.5 min.", "r²SCAN+rVV10 relaxation in a fixed cell, 7 runs (52 atoms): from 26 s (6 k-points, cell with vacuum, 9 steps) to 65 s (30 k-points, 16 steps) on 16 vCPUs (AMD EPYC), summing to 5.6 min.", "r²SCAN+rVV10 single point with band energies, 2 runs (52 atoms, 6 k-points, cell with vacuum): 30 s (bands at 9 k-points) and 55 s (bands at 33 k-points) on 16 vCPUs (AMD EPYC).", "HSE06 single point with band energies (52 atoms, 4 k-points, bands at 1 k-point, cell with vacuum): 44 s on 32 vCPUs (AMD EPYC).", "HSE06 single point (52 atoms, 8 k-points): 21 s on 16 vCPUs (AMD EPYC).", "Together these used 3.6 vCPU-hours."]}}